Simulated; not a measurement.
{"material": "amorphous Er₂Si₂O₇ on GaN", "family": "amorphous insulators on GaN and silicon carbide", "design": {"channel": "GaN", "host": "Er", "guest": "Si", "share": 0.5, "nitrogen": 0}, "what": "one cell of amorphous Er₂Si₂O₇", "formula": "Er20O70Si20", "method": "Quenched from the melt with the learned potential PET-MAD, which also gave the vibrations, and relaxed with its cell in r²SCAN (our DFT code). The gap with vibrations is from one snapshot, so its difference from the gap at rest is noisy. A gap is at Γ. It passes over one filled level for every 20 anions, and up to as many empty ones that are spread over fewer than ten atoms. The optical permittivity is from r²SCAN in VASP.", "check_against_measurements": {"summary": "Barriers for holes were compared with 18 photoemission values from three groups, mostly of simple oxides on GaN. A change of insulator within one group's values was 0.63 eV off, against 1.03 eV for predicting no change, but among the metal oxides alone it was hardly better than predicting no change. Barriers for electrons failed the same check (1.6 eV off, no better than no change), and oxynitrides, the interface's own dipole and the other properties are unchecked.", "properties": {"barrier for holes": {"bar": "missed, with an error in a change of 0.63 eV, where 0.5 was allowed and predicting no change gives 1.03", "least_change_taken_as_resolved": "0.65 eV"}}, "failed": {"barrier for electrons": "an error in a change of 1.63 eV, against a bar of 0.50 and 1.60 for predicting no change"}}, "known_limit": "Against 12 measured cases on GaN and SiC, ten of this method's conduction edges were within about 0.8 eV, as often high as low. MgO's was about 3 eV too low, and that of an oxide of Al and Ti 1.5 eV too high. So a change in the barrier for electrons between insulators was no better than predicting none. Where our DFT code holds a lanthanide's 4f shell in the core, it uses pslibrary's PAW files with an added f projector. That projector was set by agreement with VASP, so a repeat in VASP isn't wholly independent.", "caveats": ["The learned potential treated Er as Y. DFT has Er with its 4f shell in the core, so the edges leave out any 4f levels.", "By our own rule, a cell is partly crystallised if its cations' strongest Bragg peak is over half a perfect crystal's. Glassy ones have 0.15 to 0.4 of it, and some lie between.", "The hybrid's gaps of these glasses can miss those of real films by about 2 eV either way. Silica's is 9.9 eV against a measured 8.9 (Afanas'ev and Stesmans, 2000), and MgO's barriers on GaN are 2.3 eV for holes and 0.1 for electrons, against a measured 1.2 and 2.8 (Supardan and colleagues, 2019)."], "quench_ps": 13.8, "partly_crystallised": false, "density_g_cm3": 5.646, "optical_permittivity_zz": 2.99, "gap_ev": {"r2scan": 4.852, "hse06": 5.935, "dielectric_dependent_pbe0": 7.505, "dielectric_dependent_pbe0_with_vibrations": 7.431}, "cations": {"Er": {"anions_around": 6.55, "median_bond_angstrom": 2.276}, "Si": {"anions_around": 4.0, "median_bond_angstrom": 1.626}}, "largest_force_left_ev_angstrom": 0.049, "structure_from_learned_potential": {"lattice_angstrom": [[11.5, 0.0, 0.0], [0.0, 11.5, 0.0], [0.0, 0.0, 11.5]], "sites_fractional": [["O", 0.2482, 0.7895, 0.6161], ["O", 0.9018, 0.2776, 0.0298], ["O", 0.6767, 0.6164, 0.3894], ["O", 0.7001, 0.9954, 0.059], ["O", 0.0745, 0.7485, 0.2106], ["Er", 0.156, 0.2653, 0.0947], ["O", 0.2485, 0.4213, 0.2339], ["O", 0.0319, 0.4594, 0.6206], ["O", 0.1915, 0.3104, 0.6717], ["Si", 0.2923, 0.4038, 0.3661], ["O", 0.8289, 0.4421, 0.7393], ["Er", 0.7921, 0.8789, 0.1619], ["O", 0.5143, 0.06, 0.9141], ["O", 0.5285, 0.1256, 0.1245], ["Er", 0.3823, 0.1249, 0.2436], ["O", 0.8959, 0.1078, 0.6272], ["Er", 0.3626, 0.5851, 0.212], ["Si", 0.904, 0.3255, 0.1588], ["Er", 0.8211, 0.7089, 0.4867], ["Si", 0.1605, 0.0539, 0.3686], ["Er", 0.3085, 0.082, 0.6352], ["O", 0.4185, 0.242, 0.5894], ["O", 0.1649, 0.3554, 0.9043], ["Er", 0.0189, 0.5954, 0.1136], ["O", 0.9139, 0.9163, 0.0085], ["O", 0.4564, 0.7618, 0.6884], ["O", 0.1702, 0.8605, 0.9726], ["O", 0.383, 0.5086, 0.3943], ["O", 0.1145, 0.0204, 0.6397], ["O", 0.29, 0.7157, 0.8367], ["O", 0.7654, 0.8873, 0.822], ["Er", 0.3551, 0.6494, 0.5196], ["O", 0.2443, 0.6962, 0.36], ["O", 0.8018, 0.0981, 0.8673], ["O", 0.6872, 0.72, 0.6376], ["O", 0.5684, 0.4114, 0.226], ["Si", 0.8287, 0.0172, 0.5399], ["Si", 0.157, 0.7417, 0.902], ["Si", 0.1676, 0.4304, 0.6016], ["O", 0.6959, 0.0034, 0.578], ["Si", 0.5682, 0.6709, 0.6942], ["O", 0.5834, 0.3368, 0.4856], ["O", 0.3741, 0.2866, 0.3691], ["O", 0.601, 0.6547, 0.8316], ["O", 0.4794, 0.0056, 0.6278], ["Si", 0.008, 0.0789, 0.7097], ["O", 0.6277, 0.24, 0.7809], ["Er", 0.5297, 0.3703, 0.6814], ["Si", 0.5959, 0.7218, 0.3401], ["O", 0.6898, 0.8317, 0.3407], ["O", 0.9737, 0.9717, 0.7958], ["O", 0.5414, 0.6837, 0.2169], ["O", 0.7122, 0.7537, 0.0221], ["Si", 0.1245, 0.7695, 0.3423], ["Er", 0.281, 0.0287, 0.945], ["O", 0.1913, 0.4021, 0.4644], ["Si", 0.3927, 0.8792, 0.1655], ["Si", 0.8615, 0.9707, 0.8881], ["Er", 0.6303, 0.045, 0.7522], ["O", 0.5163, 0.5574, 0.6305], ["O", 0.4024, 0.5481, 0.0245], ["O", 0.297, 0.9768, 0.1315], ["Si", 0.3287, 0.8071, 0.7308], ["Si", 0.6585, 0.4142, 0.1218], ["O", 0.9128, 0.2285, 0.2627], ["Si", 0.1636, 0.2595, 0.8012], ["O", 0.1756, 0.1291, 0.2483], ["O", 0.0342, 0.0975, 0.4153], ["O", 0.3479, 0.7534, 0.13], ["Si", 0.899, 0.5044, 0.6339], ["Er", 0.5222, 0.6935, 0.0142], ["O", 0.4456, 0.9309, 0.2841], ["O", 0.0147, 0.4124, 0.1673], ["Er", 0.2915, 0.5083, 0.8736], ["O", 0.8339, 0.4989, 0.5071], ["O", 0.1206, 0.1009, 0.0135], ["O", 0.875, 0.5986, 0.9739], ["Er", 0.4851, 0.2553, 0.9574], ["Er", 0.0553, 0.8229, 0.6316], ["Si", 0.567, 0.0205, 0.0425], ["Er", 0.8009, 0.2864, 0.8684], ["Er", 0.7973, 0.7023, 0.8116], ["Er", 0.5461, 0.9519, 0.4607], ["O", 0.1481, 0.6215, 0.9777], ["O", 0.423, 0.3832, 0.8321], ["O", 0.1467, 0.9144, 0.3336], ["O", 0.0342, 0.1984, 0.7833], ["Er", 0.6987, 0.4349, 0.3795], ["O", 0.6553, 0.3311, 0.0098], ["O", 0.845, 0.6696, 0.1848], ["Si", 0.9239, 0.1027, 0.3261], ["O", 0.7846, 0.3983, 0.1956], ["O", 0.4996, 0.754, 0.4393], ["O", 0.3313, 0.2177, 0.0623], ["O", 0.8148, 0.0791, 0.4118], ["Er", 0.0864, 0.9521, 0.1215], ["O", 0.6681, 0.5465, 0.0679], ["O", 0.3168, 0.935, 0.7799], ["O", 0.8888, 0.89, 0.5452], ["O", 0.2545, 0.5284, 0.6527], ["Si", 0.4779, 0.2455, 0.4618], ["O", 0.4967, 0.894, 0.0616], ["O", 0.9068, 0.649, 0.6543], ["Si", 0.7766, 0.6379, 0.0667], ["O", 0.2748, 0.0701, 0.4449], ["O", 0.0318, 0.74, 0.4458], ["O", 0.9283, 0.9987, 0.2322], ["O", 0.5191, 0.1301, 0.3966], ["O", 0.2671, 0.1646, 0.8117], ["O", 0.0601, 0.7444, 0.8025]]}, "structure_after_r2scan": {"lattice_angstrom": [[11.617, -0.064, -0.171], [-0.064, 11.395, -0.033], [-0.171, -0.033, 11.17]], "sites_fractional": [["O", 0.2492, 0.7896, 0.615], ["O", 0.9036, 0.2829, 0.0293], ["O", 0.6706, 0.6098, 0.3886], ["O", 0.6986, 0.0015, 0.0757], ["O", 0.0726, 0.7533, 0.2021], ["Er", 0.1553, 0.2675, 0.0955], ["O", 0.2486, 0.4172, 0.2221], ["O", 0.0363, 0.4691, 0.615], ["O", 0.1892, 0.3133, 0.6691], ["Si", 0.2927, 0.404, 0.3594], ["O", 0.8403, 0.4378, 0.7401], ["Er", 0.7941, 0.8823, 0.1711], ["O", 0.5236, 0.0723, 0.9149], ["O", 0.523, 0.1281, 0.133], ["Er", 0.3775, 0.1211, 0.2475], ["O", 0.8994, 0.104, 0.6247], ["Er", 0.3511, 0.5895, 0.2031], ["Si", 0.9073, 0.3323, 0.1621], ["Er", 0.8177, 0.7044, 0.482], ["Si", 0.1594, 0.0565, 0.3714], ["Er", 0.314, 0.0766, 0.6394], ["O", 0.4169, 0.24, 0.5949], ["O", 0.1702, 0.3554, 0.9074], ["Er", 0.014, 0.5993, 0.1071], ["O", 0.9103, 0.9131, 0.0118], ["O", 0.4563, 0.76, 0.6888], ["O", 0.1684, 0.8622, 0.9717], ["O", 0.381, 0.5126, 0.3868], ["O", 0.1175, 0.0127, 0.644], ["O", 0.2985, 0.7144, 0.8439], ["O", 0.7595, 0.8882, 0.8213], ["Er", 0.3536, 0.6506, 0.5172], ["O", 0.2423, 0.6976, 0.355], ["O", 0.8045, 0.0991, 0.8683], ["O", 0.6842, 0.7167, 0.6327], ["O", 0.5741, 0.3992, 0.2229], ["Si", 0.8271, 0.0119, 0.5378], ["Si", 0.1657, 0.7381, 0.9048], ["Si", 0.1683, 0.4341, 0.5968], ["O", 0.6963, 0.0017, 0.5765], ["Si", 0.5668, 0.6691, 0.6915], ["O", 0.5799, 0.338, 0.49], ["O", 0.373, 0.2865, 0.3676], ["O", 0.6051, 0.6527, 0.8325], ["O", 0.4818, 0.0037, 0.6302], ["Si", 0.011, 0.073, 0.7101], ["O", 0.637, 0.2415, 0.7671], ["Er", 0.5274, 0.3699, 0.6865], ["Si", 0.5905, 0.717, 0.341], ["O", 0.6864, 0.8267, 0.3413], ["O", 0.9709, 0.9655, 0.7962], ["O", 0.5296, 0.6789, 0.2155], ["O", 0.7046, 0.7603, 0.0344], ["Si", 0.1228, 0.7702, 0.3395], ["Er", 0.2742, 0.0313, 0.948], ["O", 0.1917, 0.4046, 0.4565], ["Si", 0.3913, 0.8796, 0.1612], ["Si", 0.8602, 0.97, 0.8877], ["Er", 0.6324, 0.0498, 0.7525], ["O", 0.511, 0.5543, 0.6282], ["O", 0.4053, 0.5449, 0.0227], ["O", 0.2931, 0.9766, 0.1347], ["Si", 0.3319, 0.8061, 0.7337], ["Si", 0.6629, 0.413, 0.1192], ["O", 0.9174, 0.2345, 0.2678], ["Si", 0.1665, 0.2588, 0.8002], ["O", 0.1733, 0.1314, 0.2482], ["O", 0.0377, 0.1021, 0.4214], ["O", 0.3459, 0.7545, 0.1168], ["Si", 0.9035, 0.5053, 0.6332], ["Er", 0.5204, 0.6941, 0.0143], ["O", 0.4456, 0.9289, 0.2853], ["O", 0.0165, 0.4214, 0.1704], ["Er", 0.2937, 0.5051, 0.8708], ["O", 0.8351, 0.4985, 0.5027], ["O", 0.1182, 0.1012, 0.0099], ["O", 0.8669, 0.6095, 0.9726], ["Er", 0.479, 0.2563, 0.9702], ["Er", 0.0571, 0.8187, 0.6282], ["Si", 0.5676, 0.0256, 0.0486], ["Er", 0.7998, 0.2874, 0.8653], ["Er", 0.7921, 0.7052, 0.8072], ["Er", 0.5452, 0.9491, 0.4629], ["O", 0.1547, 0.6181, 0.9843], ["O", 0.4217, 0.3787, 0.8355], ["O", 0.1437, 0.9162, 0.3352], ["O", 0.0398, 0.1944, 0.7836], ["Er", 0.6953, 0.4295, 0.3818], ["O", 0.6568, 0.3298, 0.0031], ["O", 0.8473, 0.672, 0.1928], ["Si", 0.9274, 0.1062, 0.3279], ["O", 0.7884, 0.4025, 0.1974], ["O", 0.4982, 0.7518, 0.4421], ["O", 0.3265, 0.2128, 0.0657], ["O", 0.816, 0.0756, 0.4063], ["Er", 0.0833, 0.9526, 0.1191], ["O", 0.6671, 0.5482, 0.0692], ["O", 0.3243, 0.935, 0.7863], ["O", 0.8858, 0.8838, 0.5415], ["O", 0.2589, 0.5306, 0.6517], ["Si", 0.4756, 0.2444, 0.4652], ["O", 0.4927, 0.8988, 0.0568], ["O", 0.9031, 0.6513, 0.6555], ["Si", 0.7728, 0.6438, 0.0723], ["O", 0.2766, 0.0706, 0.4476], ["O", 0.0325, 0.737, 0.4431], ["O", 0.9345, 0.0027, 0.2303], ["O", 0.5149, 0.1272, 0.4006], ["O", 0.2701, 0.1653, 0.8109], ["O", 0.0744, 0.7353, 0.7957]]}, "run_times": ["r²SCAN and HSE06 on the channel's crystal in our DFT code (4 atoms): 11 s on 16 vCPUs (Intel Xeon).", "melt, quench and vibrations of the glass with PET-MAD, 6 runs (110 atoms): 1,765 to 1,879 s each on 4 vCPUs (AMD EPYC).", "r²SCAN relaxation of the glass in our DFT code, 6 runs (110 atoms): 159 to 420 s each on 16 vCPUs (AMD EPYC, Intel Xeon).", "levels of the glass in our DFT code, once with HSE06 and twice with dielectric-dependent PBE0, 6 runs (110 atoms): 327 to 532 s each on 16 vCPUs (AMD EPYC, Intel Xeon).", "melt and quench of the insulator on the channel with PET-MAD, 10 runs (287 atoms): 1,208 to 2,146 s each on 16 vCPUs (AMD EPYC, Intel Xeon).", "r²SCAN relaxation of the stack in our DFT code, 10 runs (377 atoms): 475 to 1,125 s each on 16 vCPUs (AMD EPYC, Intel Xeon)."]}